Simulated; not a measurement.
{"formula": "YbCu4Al8", "space_group": "I4/mmm", "property": "relaxed structure and formation energy", "method": {"name": "r²SCAN", "program": "dft", "known_error": "On alloys and other crystals with few anions or none in our tests, it missed measured formation enthalpies by 0.05 eV per atom and volumes by 1.5% on average."}, "notes": ["A learned potential took the relaxation's first steps, and DFT finished it. No distortion of lower symmetry was looked for, except any that an order of spins or orbitals brings, so the crystal may be unstable against one.", "The values with spin–orbit coupling rest on a further run, with no atom moved. All the others leave it out.", "The hull is built from a list of measured and predicted phases of these elements, in the same method. Most of those were relaxed by a learned potential and then loosely by DFT, which in a few left the potential's cell as it was.", "In our tests the cohesive energies of 22 transition metals missed by 0.4 eV per atom on average, and a compound carries its elements' errors in proportion.", "The states at the Fermi level are averaged over about 0.1 eV.", "A label such as Al1 counts that element's sites, in the structure's order.", "The formation energy is relative to fcc Yb, fcc Cu and fcc Al.", "Our list of phases has no other structure of this formula, so none was compared.", "r²SCAN binds trivalent Yb too weakly, by about 0.6 eV for each Yb atom beyond its usual error, and divalent YbCl₂ by 0.4, in our tests against measurement. It also puts Yb's filled 4f levels too high, which narrows the gap of a compound of divalent Yb or closes it."], "structure": {"cell": {"a": 8.73, "c": 5.078}, "sites": [["Yb", "2a", 0, 0, 0], ["Cu", "8f", 0.25, 0.25, 0.25], ["Al", "8i", 0.3472, 0, 0], ["Al", "8j", 0.2811, 0.5, 0]], "relaxed_in": "r²SCAN", "before_relaxation": {"source": "a calculated one from the Materials Project", "space_group": "I4/mmm", "cell": {"a": 8.846, "c": 5.121}, "sites": [["Yb", "2a", 0, 0, 0], ["Cu", "8f", 0.25, 0.25, 0.25], ["Al", "8i", 0.3472, 0, 0], ["Al", "8j", 0.2807, 0.5, 0]]}}, "values": {"formation_energy_eV_per_atom": -0.334, "energy_above_hull_meV_per_atom": 0, "cohesive_energy_eV_per_atom": 3.9, "band_gap_eV": 0.0, "states_at_fermi_level_per_eV_per_atom": 0.24, "unenhanced_sommerfeld_coefficient_mJ_per_K2_per_mol_of_atoms": 0.56, "density_g_per_cm3": 5.52, "volume_Å3_per_atom": 14.89, "magnetic_order": "none", "formation_energy_with_spin_orbit_eV_per_atom": -0.336, "band_gap_with_spin_orbit_eV": 0.0, "states_at_fermi_level_with_spin_orbit_per_eV_per_atom": 0.31, "dimensions_of_bonding": 3, "is_polar": false, "nearest_neighbours_Å": {"Cu–Al": 2.54, "Cu–Cu": 2.54, "Yb–Al": 3.03}, "neighbours": {"Yb": "12 Al (4 at 3.03 and 8 at 3.18 Å) and 8 Cu at 3.34 Å", "Cu": "2 Cu at 2.54 Å, 8 Al (4 at 2.54 and 4 at 2.66 Å) and 2 Yb at 3.34 Å [icosahedron]", "Al1": "4 Cu at 2.66 Å, 9 Al (5 at 2.67 to 2.79 and 4 at 3.16 Å) and 1 Yb at 3.03 Å", "Al2": "4 Cu at 2.54 Å, 6 Al (2 at 2.70, 2 at 2.78 and 2 at 2.79 Å) and 2 Yb at 3.18 Å [distorted icosahedron]"}, "lowest_mixture_of_other_formulas": [{"formula": "YbCu2Al5", "space_group": "Immm", "share_of_atoms": 0.462, "formation_energy_eV_per_atom": -0.356, "structure_is_from": "Alexandria"}, {"formula": "CuAl2", "space_group": "Fm-3m", "share_of_atoms": 0.288, "formation_energy_eV_per_atom": -0.211, "structure_is_from": "the Materials Project"}, {"formula": "YbCu5Al7", "space_group": "Imm2", "share_of_atoms": 0.25, "formation_energy_eV_per_atom": -0.354, "structure_is_by_analogy": true}], "energy_above_that_mixture_meV_per_atom": -20}, "notes_on_the_results": {"notes": ["The relaxed crystal is itself among the listed phases, one from the Materials Project, and the Materials Project or the COD lists a sample in its space group.", "No lower state came from starting with parallel or opposed spins."]}, "run_times": {"relaxation_and_ground_state": ["The learned potential PET-MAD, first guess at the structure, which DFT may not use (13 atoms): 11 s on 4 vCPUs (AMD EPYC).", "r²SCAN single point, 7 runs (13 atoms): from 13 s (160 k-points, light settings) to 58 s (160 k-points, spin-polarised, light settings) on 4 vCPUs (AMD EPYC), summing to 3.8 min.", "r²SCAN single point, 3 runs (26 atoms, spin-polarised, light settings): from 25 s (80 k-points) to 44 s (96 k-points) on 16 vCPUs (AMD EPYC), summing to 97 s.", "r²SCAN relaxation, 2 runs (13 atoms): 19 s (180 k-points, 4 steps) and 22 s (500 k-points, 3 steps) on 16 vCPUs (AMD EPYC).", "r²SCAN single point with band energies (13 atoms, 256 k-points, bands at 140 k-points): 13 s on 16 vCPUs (AMD EPYC).", "r²SCAN single point with density of states (13 atoms, 6×6×6 k-mesh, 12×12×12 k-mesh for the density of states): 12 s on 16 vCPUs (AMD EPYC).", "r²SCAN+SOC single point with density of states (13 atoms, 6×6×6 k-mesh, 12×12×12 k-mesh for the density of states): 2.0 min on 16 vCPUs (AMD EPYC).", "Together these used 92 vCPU-minutes."]}}